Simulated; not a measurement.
{"formula": "Hf3Ga2Al2", "space_group": "Immm", "property": "orbital make-up of the electronic states", "method": {"name": "r²SCAN, with Löwdin's projections of the states", "program": "our DFT code", "known_error": "In our tests on 61 crystals, our DFT code and VASP agreed within 0.05 eV on a centre and 1 point on a share nine times in ten, but another choice of orbitals often changes a share by 10 to 60% of itself, and typically moves a centre by 0.1 eV, or by 0.3 for an early metal's d and 0.7 for a metal's p."}, "notes": ["Our DFT code projects the states on free atoms' orbitals, made orthogonal by Löwdin's method, and our own script averages over energy, so counts and shares are approximate.", "A shell's centre is the mean energy of the middle 80% of its filled states, over all its element's atoms, and its marks are the means around their 10% and 90% points. Its count includes its share of the bonds, so a formally empty shell has one too.", "Energies are from the Fermi level, and states are counted down to −17 eV. A shell may have gaps between its marks, so its centre is a mean and needn't be a level. Weight in a distant band can pull a mark far out, and the centre too.", "Densities of states are of both spins, and are converged to about 5%, except beside narrow peaks and in dips. Those at the Fermi level are averaged over about 0.1 eV, so beside a steep edge they take in its tail.", "The rest of the states lies in shells that aren't named, such as most elements' outer s, or in no orbital, as between the atoms. Most metals' empty p shells aren't projected on, so their neighbours' counts and shares take in part of that weight.", "These states are calculated without spin–orbit coupling, which would split Hf 5d."], "structure": {"cell": {"a": 3.252, "b": 4.256, "c": 18.103}, "sites": [["Hf", "2a", 0, 0, 0], ["Hf", "4j", 0.5, 0, 0.3011], ["Ga", "4i", 0, 0, 0.4328], ["Al", "4j", 0.5, 0, 0.143]], "relaxed_in": "r²SCAN", "starting_structure": "a calculated one from the Alexandria database"}, "values": {"filled_shells": {"Hf 5d": {"electrons_per_atom": 3.2, "centre_eV": -2.13, "lower_mark_eV": -5.8, "upper_mark_eV": -0.5}, "Ga 4s": {"electrons_per_atom": 0.9, "centre_eV": -7.83, "lower_mark_eV": -10.3, "upper_mark_eV": -3.7}, "Ga 4p": {"electrons_per_atom": 2.3, "centre_eV": -3.91, "lower_mark_eV": -8.0, "upper_mark_eV": -1.3}, "Al 3p": {"electrons_per_atom": 2.2, "centre_eV": -3.36, "lower_mark_eV": -7.6, "upper_mark_eV": -1.1}}, "states_at_the_fermi_level_per_eV_per_atom": 0.28, "mean_states_per_eV_per_atom_in_ranges_from_the_fermi_level": {"−1.5 to 0 eV": 0.53, "−0.3 to 0 eV": 0.3, "0 to 0.3 eV": 0.31, "0 to 1.5 eV": 0.45}, "shares_at_the_fermi_level_percent": {"Hf 5d": 72, "Ga 4p": 11, "Al 3p": 10, "Ga 4s": 1, "the rest": 6}, "states_at_the_fermi_level_per_eV_per_atom_of_its_element": {"Hf 5d": 0.48, "Ga 4s": 0.01, "Ga 4p": 0.11, "Al 3p": 0.097}}, "ground_state": {"method": "r²SCAN", "program": "our DFT code", "energy_above_hull_meV_per_atom": 92, "magnetic_order": "none"}, "notes_on_the_results": {"notes": ["Within 1.5 eV of the Fermi level the density of states, per eV and atom and averaged over about 0.1 eV, is highest (0.85) at −0.70 eV. Within 1.5 eV of the Fermi level it is lowest (0.28) at the Fermi level."]}, "run_times": {"this_property": ["Our DFT code, r²SCAN single point with density of states (7 atoms, 11×11×11 k-mesh, 20×20×20 k-mesh for the density of states): 55 s on 16 vCPUs (AMD EPYC)."]}}